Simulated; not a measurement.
{"formula": "SnO", "space_group": "Pca2_1", "property": "Bader charges", "method": {"name": "r²SCAN+rVV10, with Bader's analysis of the density", "program": "our DFT code", "known_error": "In our tests on over 100 crystals, our DFT code's and VASP's mean charges of an element differed by 0.01 e in the median, and by about 0.3 e at most, in perchlorates, where our DFT code's match a calculation with all the electrons."}, "notes": ["A Bader charge is not an oxidation state: in a salt it's usually smaller, and in an alloy it also counts how the atoms share the space.", "Our own script averages the atoms' charges, and gives any maximum of the density on a bond between two like atoms of a non-metal or metalloid to those atoms.", "The values leave out spin–orbit coupling.", "The remaining notes are on the crystal's structure and ground state.", "The gap in r²SCAN+rVV10 is typically 20 to 30% too narrow, by our tests."], "caution": "The crystal's structure or ground state is in some doubt; see the notes after the results.", "structure": {"cell": {"a": 5.343, "b": 5.617, "c": 5.07}, "sites": [["Sn", "4a", 0.0211, 0.2296, 0], ["O", "4a", 0.1267, 0.1008, 0.3729]], "relaxed_in": "r²SCAN+rVV10", "starting_structure": "a calculated one from the Alexandria database"}, "values": {"mean_charges_e": {"Sn": 1.33, "O": -1.33}, "mean_basin_volumes_Å3": {"Sn": 24.1, "O": 13.9}}, "ground_state": {"method": "r²SCAN+rVV10", "program": "our DFT code", "energy_above_hull_meV_per_atom": 59, "magnetic_order": "none"}, "notes_on_the_results": {"notes": ["The remaining notes are on the crystal's structure and ground state.", "Another structure of this formula, a measured one (COD 1100021) in space group P4/nmm, lies 20 meV per atom below the crystal."]}, "run_times": {"this_property": ["Our DFT code, r²SCAN+rVV10 single point with Bader charges (8 atoms, 250 k-points): 22 s on 4 vCPUs (AMD EPYC)."]}}